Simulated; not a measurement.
{"formula": "Cs4K2BiAs", "space_group": "P-6m2", "property": "orbital make-up of the electronic states", "method": {"name": "r²SCAN+rVV10, with Löwdin's projections of the states", "program": "our DFT code", "known_error": "In our tests on 61 crystals, our DFT code and VASP agreed within 0.05 eV on a centre and 1 point on a share nine times in ten, but another choice of orbitals often changes a share by 10 to 60% of itself, and typically moves a centre by 0.1 eV, or by 0.3 for an early metal's d and 0.7 for a metal's p."}, "notes": ["Our DFT code projects the states on free atoms' orbitals, made orthogonal by Löwdin's method, and our own script averages over energy, so counts and shares are approximate.", "A shell's centre is the mean energy of the middle 80% of its filled states, over all its element's atoms, and its marks are the means around their 10% and 90% points. Its count includes its share of the bonds, so a formally empty shell has one too.", "Energies are from the valence-band top, and states are counted down to −17 eV. A shell may have gaps between its marks, so its centre is a mean and needn't be a level. Weight in a distant band can pull a mark far out, and the centre too.", "The shares of the highest filled and the lowest empty state are means over any states that are degenerate with them. Those within 0.3 eV can differ, since a flatter band nearby can outweigh that state.", "The empty d shell of Cs isn't projected on, so the other atoms' shares take in part of that weight.", "These states are calculated without spin–orbit coupling, which would split Bi 6p and Cs 5p, and could mix or swap the make-up of the band edges.", "The remaining notes are on the crystal's structure and ground state.", "The ground state's two gaps alone don't show whether spin–orbit coupling has inverted the bands.", "Without spin–orbit coupling, the gap in r²SCAN+rVV10 of a compound of Pb, Bi or Po can be far wider than the real one, as it is in PbTe and Bi₂Te₃.", "With spin–orbit coupling a gap in r²SCAN+rVV10 is usually too narrow, unless the bands are inverted, so it needn't be nearer the real one than the gap without."], "caution": "Some of these results are doubtful; see the notes after them.", "values": {"filled_shells": {"Cs 5p": {"electrons_per_atom": 6.0, "centre_eV": -9.93, "lower_mark_eV": -10.4, "upper_mark_eV": -9.4}, "K 3p": {"electrons_per_atom": 6.0, "centre_eV": -14.99, "lower_mark_eV": -15.2, "upper_mark_eV": -14.8}, "Bi 6s": {"electrons_per_atom": 1.8, "centre_eV": -8.93, "lower_mark_eV": -10.0, "upper_mark_eV": -8.8}, "Bi 6p": {"electrons_per_atom": 4.7, "centre_eV": -0.42, "lower_mark_eV": -0.8, "upper_mark_eV": -0.1}, "As 4s": {"electrons_per_atom": 1.8, "centre_eV": -8.36, "lower_mark_eV": -8.9, "upper_mark_eV": -8.3}, "As 4p": {"electrons_per_atom": 4.7, "centre_eV": -0.35, "lower_mark_eV": -0.8, "upper_mark_eV": -0.1}}, "shares_within_0.3_eV_of_the_valence_band_top_percent": {"As 4p": 50, "Bi 6p": 38, "the rest": 12}, "shares_within_0.3_eV_of_the_conduction_band_bottom_percent": {"As 4s": 7, "Bi 6s": 6, "Bi 6p": 6, "As 4p": 6, "the rest": 75}, "shares_of_the_highest_filled_state_percent": {"Bi 6p": 53, "As 4p": 41, "the rest": 6}, "shares_of_the_lowest_empty_state_percent": {"Bi 6s": 8, "As 4s": 8, "the rest": 84}}, "structure": {"cell": {"a": 6.096, "c": 11.75}, "sites": [["Cs", "2g", 0, 0, 0.3403], ["Cs", "2h", "1/3", "2/3", 0.1739], ["K", "1e", "2/3", "1/3", 0], ["K", "1f", "2/3", "1/3", 0.5], ["Bi", "1a", 0, 0, 0], ["As", "1d", "1/3", "2/3", 0.5]], "relaxed_in": "r²SCAN+rVV10", "starting_structure": "a calculated one from the Open Quantum Materials Database"}, "ground_state": {"method": "r²SCAN+rVV10", "program": "our DFT code", "energy_above_hull_meV_per_atom": 17, "magnetic_order": "none"}, "notes_on_the_results": {"notes": ["The highest energy at which Cs 5p holds most of the states is −9.41 eV, and the next band begins 0.40 eV above that. The highest energy at which K 3p holds most of the states is −14.81 eV, and the next band begins 4.20 eV above that.", "The rest of the states lies in shells that aren't named, such as most elements' outer s, or in no orbital, as between the atoms. At the conduction-band bottom it is so large that the named shells are a poor description. Most metals' empty p shells aren't projected on, so their neighbours' counts and shares take in part of that weight."]}, "run_times": {"this_property": ["Our DFT code, r²SCAN+rVV10 single point with density of states (8 atoms, 108 k-points, 605-point k-mesh for the density of states): 51 s on 16 vCPUs (Intel Xeon)."]}}